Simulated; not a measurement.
{"formula": "EuCuSeF", "space_group": "P4/nmm", "property": "electric field gradients and quadrupole couplings", "method": {"name": "r²SCAN", "program": "dft", "known_error": "In our tests on 74 crystals, none a known magnet or with a U, 83 quadrupole couplings lay typically 10% from the measured ones, but small ones can be far off, and in four salts with nearly degenerate d orbitals Fe's Mössbauer splittings were mostly 1.6 to 3 times too large."}, "notes": ["The gradients are for atoms at rest. Vzz is the tensor's principal value of largest size. A coupling is the size of eQVzz/h, for the isotope's tabulated quadrupole moment Q (Stone, IAEA, INDC(NDS)-0833, 2021).", "Spin–orbit coupling is left out, which can move the gradients at and beside Eu. In our tests it moved some heavy elements' by next to nothing, and Bi's in Bi₂Se₃ by over half.", "We haven't compared a gradient at Eu with measurement, so the known error doesn't cover it.", "The gradients are those of the magnetic state, whose order, uneven filling of the orbitals or slight distortion can give a site a gradient or an asymmetry that the structure's symmetry forbids. Where it makes a site's atoms differ, the largest is given. An NQR line leaves out the hyperfine field of that order, which would split it.", "The remaining notes are on the crystal's structure and ground state.", "r²SCAN can make the volume of a compound of divalent Eu 5% too small.", "r²SCAN puts europium's filled 4f states too high, so the real gap may be much wider than r²SCAN's.", "r²SCAN can choose the wrong magnetic order, or give one to a crystal that really has none."], "caution": "The crystal's structure or ground state is in some doubt; see the notes after the results.", "structure": {"origin_choice": 2, "cell": {"a": 4.016, "c": 8.786}, "sites": [["Eu", "2c", 0.25, 0.25, 0.3337], ["Cu", "2a", 0.75, 0.25, 0], ["Se", "2c", 0.25, 0.25, 0.8285], ["F", "2b", 0.75, 0.25, 0.5]], "relaxed_in": "r²SCAN", "starting_structure": "a calculated one from the Materials Project"}, "values": {"sites": {"Eu": {"Vzz_1e21_V_per_m2": 2.08, "asymmetry": 0.0, "isotope": "151Eu", "quadrupole_coupling_size_MHz": 45.3, "highest_NQR_line_MHz": 13.6}, "Cu": {"Vzz_1e21_V_per_m2": -0.106, "asymmetry": 0.0, "Vzz_axis": "along c", "isotope": "63Cu", "quadrupole_coupling_size_MHz": 0.561, "highest_NQR_line_MHz": 0.281}, "Se": {"Vzz_1e21_V_per_m2": 1.23, "asymmetry": 0.0}, "F": {"Vzz_1e21_V_per_m2": 1.02, "asymmetry": 0.0}}}, "ground_state": {"method": "r²SCAN", "program": "dft", "energy_above_hull_meV_per_atom": 42, "magnetic_order": "ferromagnetic", "kind_of_order_is_decided_in_this_method": false}, "notes_on_the_results": {"notes": ["By Löwdin's projections, Cu's d orbitals hold 9.84 electrons, and dxy + dx²−y² − (dxz + dyz)/2 − dz² is +0.01, with z along the axis of Vzz. These counts move charge from anions to cations, so they compare only between sites with like neighbours, and to about 0.03 electron. A positive imbalance makes Vzz more positive, but uneven p orbitals, which aren't counted, often outweigh it.", "The remaining notes are on the crystal's structure and ground state.", "Going by its formulas, the lowest mixture of competing phases holds more trivalent Eu than the crystal does. r²SCAN binds that ion too weakly, and so puts the crystal too low against that mixture.", "The magnetic order is undecided, since the lowest states are too close to rank with confidence.", "The gap depends on the order: in r²SCAN and on the same k-points, another state, with opposed spins and no net moment, has a gap that is 0.15 eV wider."]}, "run_times": {"this_property": ["r²SCAN single point with electric field gradients (8 atoms, 392 k-points, spin-polarised): 52 s on 4 vCPUs (AMD EPYC).", "r²SCAN single point (8 atoms, 392 k-points, spin-polarised): 43 s on 4 vCPUs (AMD EPYC).", "Together these used 6.3 vCPU-minutes."]}}